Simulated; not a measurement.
{"formula": "V2O3F", "space_group": "Cmcm", "property": "Bader charges", "method": {"name": "r²SCAN+U (U = 1 eV on V), with Bader's analysis of the density", "program": "our DFT code", "known_error": "In our tests on over 100 crystals, our DFT code's and VASP's mean charges of an element differed by 0.01 e in the median, and by about 0.3 e at most, in perchlorates, where our DFT code's match a calculation with all the electrons."}, "notes": ["Sites are numbered by element in the order of the structure's list, and are given only where an element's atoms differ by 0.05 e or more.", "A Bader charge is not an oxidation state: in a salt it's usually smaller, and in an alloy it also counts how the atoms share the space.", "Our own script averages the atoms' charges, and gives any maximum of the density on a bond between two like atoms of a non-metal or metalloid to those atoms.", "The remaining notes are on the crystal's structure and ground state.", "In our tests on oxides, the gap in r²SCAN with a U missed measured ones by 0.5 eV on average, and was about as often too wide as too narrow.", "r²SCAN+U can choose the wrong magnetic order, or give one to a crystal that really has none."], "caution": "The crystal's structure or ground state is in some doubt; see the notes after the results.", "structure": {"cell": {"a": 6.281, "b": 7.183, "c": 5.753}, "sites": [["V", "4a", 0, 0, 0], ["V", "4c", 0, 0.435, 0.25], ["O", "4c", 0, 0.1946, 0.25], ["O", "8e", 0.3087, 0, 0], ["F", "4c", 0, 0.8103, 0.25]], "relaxed_in": "r²SCAN+U (U = 1 eV on V)", "starting_structure": "a calculated one from the Materials Project"}, "values": {"mean_charges_e": {"V": 2.11, "O": -1.15, "F": -0.76}, "charges_of_unlike_sites_e": {"V1": 2.03, "V2": 2.19}, "mean_basin_volumes_Å3": {"V": 7.5, "O": 12.6, "F": 12.1}}, "ground_state": {"method": "r²SCAN+U", "program": "our DFT code", "energy_above_hull_meV_per_atom": 0, "magnetic_order": "antiferromagnetic"}, "notes_on_the_results": {"notes": ["The remaining notes are on the crystal's structure and ground state.", "In its magnetic order, a distortion shifts atoms by up to 0.01 Å, which is averaged out in the structure that is given."]}, "run_times": {"this_property": ["Our DFT code, r²SCAN+U single point with Bader charges (24 atoms, 144 k-points, spin-polarised): 48 s on 16 vCPUs (AMD EPYC)."]}}